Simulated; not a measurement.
{"formula": "RbLiHfSe3", "space_group": "P2_1/m", "property": "electric field gradients and quadrupole couplings", "method": {"name": "r²SCAN+rVV10", "program": "dft", "known_error": "In our tests on 74 crystals, 83 quadrupole couplings of various elements lay typically 10% from the measured ones, and within 25% four times in five, though small ones can be far off."}, "notes": ["The gradients are for atoms at rest. Vzz is the tensor's principal value of largest size. A coupling is the size of eQVzz/h, for the isotope's tabulated quadrupole moment Q (Stone, IAEA, INDC(NDS)-0833, 2021). A site's number counts its element's sites in the structure's order.", "Spin–orbit coupling is left out, which can move the gradients at and beside Hf. In our tests it moved some heavy elements' by next to nothing, and Bi's in Bi₂Se₃ by over half.", "The remaining notes are on the crystal's structure and ground state.", "The gap in r²SCAN+rVV10 is typically 20 to 30% too narrow, by our tests.", "With spin–orbit coupling a gap in r²SCAN+rVV10 is usually too narrow, so it needn't be nearer the real one than the gap without."], "structure": {"cell": {"a": 8.928, "b": 3.952, "c": 9.607, "beta": 110.25}, "sites": [["Rb", "2e", 0.2224, 0.25, 0.2624], ["Li", "2e", 0.0755, 0.25, 0.6016], ["Hf", "2e", 0.68, 0.25, 0.1551], ["Se", "2e", 0.1291, 0.25, 0.8735], ["Se", "2e", 0.5323, 0.25, 0.8525], ["Se", "2e", 0.7787, 0.25, 0.4412]], "relaxed_in": "r²SCAN+rVV10", "starting_structure": "a calculated one from the Alexandria database"}, "values": {"sites": {"Rb": {"Vzz_1e21_V_per_m2": -3.01, "asymmetry": 0.73, "isotope": "87Rb", "quadrupole_coupling_size_MHz": 9.72, "highest_NQR_line_MHz": 5.28}, "Li": {"Vzz_1e21_V_per_m2": 0.026, "asymmetry": 0.18, "Vzz_axis": "at 85° to its shortest bond (to Se)", "isotope": "7Li", "quadrupole_coupling_size_MHz": 0.025, "highest_NQR_line_MHz": 0.012}, "Hf": {"Vzz_1e21_V_per_m2": -9.17, "asymmetry": 0.31, "isotope": "177Hf", "quadrupole_coupling_size_MHz": 747, "highest_NQR_line_MHz": 159}, "Se1": {"Vzz_1e21_V_per_m2": 4.33, "asymmetry": 0.8}, "Se2": {"Vzz_1e21_V_per_m2": 3.68, "asymmetry": 0.77}, "Se3": {"Vzz_1e21_V_per_m2": -3.71, "asymmetry": 0.64}}}, "ground_state": {"method": "r²SCAN+rVV10", "program": "dft", "energy_above_hull_meV_per_atom": 0, "magnetic_order": "none"}, "run_times": {"this_property": ["r²SCAN+rVV10 single point with electric field gradients (12 atoms, 120 k-points): 11 s on 16 vCPUs (Intel Xeon)."]}}